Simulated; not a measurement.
{"formula": "BaC2", "space_group": "C2/c", "property": "relaxed structure and formation energy", "method": {"name": "r²SCAN", "program": "our DFT code", "known_error": "On alloys and other crystals with few anions or none in our tests, it missed measured formation enthalpies by 0.05 eV per atom and volumes by 1.5% on average. Its competing phases and elements may have used one too. Put on one zero, their energies agreed within 0.13 meV per atom in nine of ten, but about one magnetic run in fifty ended in another state."}, "notes": ["A learned potential took the relaxation's first steps, and DFT finished it. No distortion of lower symmetry was looked for, except any that an order of spins or orbitals brings, so the crystal may be unstable against one.", "The hull is built from a list of measured and predicted phases of these elements, in the same method. Most of those were relaxed by a learned potential and then loosely by DFT, which in a few left the potential's cell as it was.", "The formation energy is relative to bcc Ba and graphite.", "The gap in r²SCAN is typically 20 to 30% too narrow, by our tests."], "caution": "Some of these results are doubtful; see the notes after them.", "values": {"formation_energy_eV_per_atom": -0.093, "energy_above_hull_meV_per_atom": 44, "cohesive_energy_eV_per_atom": 5.85, "band_gap_eV": 2.33, "gap_is_direct": false, "least_direct_gap_eV": 2.42, "density_g_per_cm3": 3.82, "volume_Å3_per_atom": 23.37, "magnetic_order": "none", "dimensions_of_bonding": 3, "is_polar": false, "nearest_neighbours_Å": {"C–C": 1.25, "Ba–C": 2.96}, "neighbours": {"Ba": "8 C at 2.96 to 3.23 Å [2 more C at 3.56 Å]", "C": "1 C at 1.25 Å and 4 Ba at 2.96 to 3.23 Å"}, "lowest_mixture_of_other_formulas": [{"formula": "Ba2C3", "space_group": "C2/m", "share_of_atoms": 0.741, "formation_energy_eV_per_atom": -0.136, "structure_is_from": "our own calculations"}, {"formula": "BaC6", "space_group": "P6_3/mmc", "share_of_atoms": 0.259, "formation_energy_eV_per_atom": -0.142, "structure_is_from": "the Materials Project"}], "energy_above_that_mixture_meV_per_atom": 44}, "measured": ["Measured on BaC2 (I4/mmm): density 3.9 g/cm³ (X-ray density).", "Measured on BaC2 (tetragonal, I4/mmm): density 3.895 g/cm³ (X-ray).", "Measured on BaC2 (I4/mmm): formation enthalpy -18 kcal/mol (298 K).", "Measured on BaC2 (I4/mmm): formation enthalpy -74.057 kJ/mol (298 K).", "Measured on BaC2 (I4/mmm): formation enthalpy -17.7 kcal/mol (298 K)."], "structure": {"cell": {"a": 7.572, "b": 4.78, "c": 8.185, "beta": 108.81}, "sites": [["Ba", "4e", 0, 0.1864, 0.25], ["C", "8f", 0.2323, 0.3495, 0.9472]], "relaxed_in": "r²SCAN", "before_relaxation": {"source": "a calculated one from the Materials Project", "space_group": "C2/c", "cell": {"a": 7.661, "b": 4.777, "c": 8.341, "beta": 110.21}, "sites": [["Ba", "4e", 0, 0.1898, 0.25], ["C", "8f", 0.2396, 0.3463, 0.9455]]}}, "repeats": [{"of": "relaxation and ground state", "report": ["VASP relaxed BaC₂ again in r²SCAN, from our DFT code's structure but with its own starting spins, with VASP's own PAW files and energies of the elements. Our DFT code's values are in brackets.", "It has space group C2/c, with a = 7.574 Å (7.572 Å), b = 4.779 Å (4.780 Å), c = 8.187 Å (8.185 Å), β = 108.78° (108.81°), and no atom shifted by more than 0.002 Å within the cell.", "Formation energy: −0.089 eV per atom (−0.093).", "Volume: 23.38 Å³ per atom (23.37).", "Gap: 2.33 eV (2.33)."], "run_times": {"this_calculation": ["The learned potential PET-OMat, finite-difference Hessian to precondition DFT's relaxation (6 atoms): 8 s on 4 vCPUs (AMD EPYC)."]}}], "notes_on_the_results": {"notes": ["Another structure of this formula, one built by analogy with a form of CaC₂, in space group C2/m, lies 1 meV per atom above the crystal, which counts as a tie, and has nearly the same volume.", "The relaxed crystal is itself among the listed phases, one from the Materials Project, and the Materials Project or the COD lists a sample in its space group.", "No moments survive from a start with parallel spins.", "The band gap is indirect, from the zone-boundary point k = (0.5, 0.5, −0.5) to the zone-boundary point k = (1, 0, 0). The least direct gap lies at the zone-boundary point k = (1, 0, 0). Here k is in the reciprocal axes of the conventional cell."]}, "run_times": {"relaxation_and_ground_state": ["Our DFT code, r²SCAN single point, 2 runs (6 atoms): 7 s (75 k-points, spin-polarised) and 10 s (288 k-points) on 4 vCPUs (AMD EPYC).", "Our DFT code, r²SCAN relaxation (6 atoms, 75 k-points, 6 steps): 10 s on 4 vCPUs (AMD EPYC).", "Our DFT code, r²SCAN single point with band energies, 3 runs (6 atoms, 75 k-points): from 7 s (bands at 39 k-points) to 13 s (bands at 150 k-points) on 4 vCPUs (AMD EPYC), summing to 30 s.", "Together these used 3.8 vCPU-minutes."]}}